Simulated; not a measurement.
{"formula": "MgAgAu4", "space_group": "C2/m", "property": "Mössbauer parameters", "of": {"nucleus": "197Au"}, "method": {"name": "r²SCAN", "program": "dft", "known_error": "Those of linear gold(I) were 11 to 38% too small, and those of square-planar gold(III) up to 1.9 mm/s off, most of all where the measured one is near zero."}, "notes": ["Spin–orbit coupling is left out, which can move the gradients at and beside Au. In our tests it moved some heavy elements' by next to nothing, and Bi's in Bi₂Se₃ by over half."], "caution": "Some of these results are doubtful; see the notes after them.", "structure": {"cell": {"a": 5.008, "b": 8.787, "c": 5.016, "beta": 108.99}, "sites": [["Mg", "2a", 0, 0, 0], ["Ag", "2d", 0, 0.5, 0.5], ["Au", "4g", 0, 0.3342, 0], ["Au", "4h", 0, 0.1631, 0.5]], "relaxed_in": "r²SCAN", "starting_structure": "a calculated one from the Alexandria database"}, "values": {"sites": {"Au1": {"isomer_shift_mm_per_s": null, "quadrupole_splitting_mm_per_s": -0.6, "Vzz_1e21_V_per_m2": -5.65, "asymmetry": 0.12, "Vzz_axis": "at 46° to its shortest bond (to Ag)"}, "Au2": {"isomer_shift_mm_per_s": null, "quadrupole_splitting_mm_per_s": 0.68, "Vzz_1e21_V_per_m2": 6.36, "asymmetry": 0.22, "Vzz_axis": "at 90° to its shortest bond (to Au)"}}}, "ground_state": {"method": "r²SCAN", "program": "dft", "energy_above_hull_meV_per_atom": 35, "magnetic_order": "none"}, "notes_on_the_results": {"notes": ["The parameters are for atoms at rest. Velocities are for the γ ray of 77.3 keV. The splitting has the sign of eQVzz, for the ground level's tabulated quadrupole moment Q of +547 mb (Stone, IAEA, INDC(NDS)-0833, 2021). A site's number counts its element's sites in the structure's order.", "At Au1 the isomer shift comes out as +1.39 mm/s.", "At Au1, a coarser mesh of k-points changes the quadrupole splitting by 0.03 mm/s.", "At Au2 the isomer shift comes out as +0.58 mm/s.", "By Löwdin's projections in the DFT code, Au1's d orbitals hold 9.80 electrons, and dxy + dx²−y² − (dxz + dyz)/2 − dz² is +0.01, with z along the axis of Vzz; Au2's d orbitals hold 9.79 electrons, and dxy + dx²−y² − (dxz + dyz)/2 − dz² is −0.01, with z along the axis of Vzz. These counts move charge from anions to cations, so they compare only between sites with like neighbours, and to about 0.03 electron. A positive imbalance makes Vzz more positive, but uneven p orbitals, which aren't counted, often outweigh it.", "The isomer shift is against a source in Pt, from the density at the nucleus by a straight line that is fitted to the measured shifts of 12 sites. It misses those by nearly a fifth of their range, so the shift isn't given as a value."]}, "run_times": {"this_property": ["r²SCAN single point with electric field gradients (6 atoms, 16×16×16 k-mesh): 32 s on 16 vCPUs (Intel Xeon).", "r²SCAN single point with electric field gradients on a coarser k-mesh as a check (6 atoms, 2,028 k-points): 54 s on 4 vCPUs (Intel Xeon).", "r²SCAN single point (6 atoms, 864 k-points): 51 s on 4 vCPUs (Intel Xeon).", "Together these used 16 vCPU-minutes."]}}